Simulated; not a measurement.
{"formula": "SrHf(PO4)2", "space_group": "P-3", "property": "elastic stiffness", "method": {"name": "r²SCAN, from the stresses under strains of about 1% with the atoms relaxed, at 0 K", "program": "dft", "known_error": "In our tests of r²SCAN on semiconductors and insulators without moments, the bulk modulus was typically 6% from the measured one (167 crystals), and the shear modulus 4%, mostly too high (57)."}, "notes": ["The constants are the independent ones, in Voigt's notation, with x along a and y in the plane of a and b.", "The first three moduli are a polycrystal's, as Hill's means of Reuss's and Voigt's bounds, and they give the sound speeds and the Debye temperature. The hydrostatic bulk modulus is a single crystal's, in the limit of zero pressure. The minimum conductivity is Cahill's estimate of what vibrations alone would carry in the same solid fully disordered, at high temperature, and isn't the crystal's.", "An elastically stable crystal can still have unstable vibrations.", "The values leave out spin–orbit coupling.", "The remaining notes are on the crystal's structure and ground state.", "The gap in r²SCAN is typically 20 to 30% too narrow, by our tests."], "caution": "Some of these results are doubtful; see the notes after them.", "values": {"bulk_modulus_GPa": 37.2, "shear_modulus_GPa": 33.0, "young_modulus_GPa": 76.4, "poisson_ratio": 0.16, "elastically_stable": true, "elastic_constants_GPa": {"C11": 77.9, "C12": -12.1, "C13": 41.2, "C33": 91.7, "C44": 48.4, "C14": 15.2, "C15": -0.9}, "density_g_per_cm3": 4.6, "hydrostatic_bulk_modulus_GPa": 31.3, "bulk_modulus_bounds_GPa": [31.3, 43.1], "shear_modulus_bounds_GPa": [25.8, 40.2], "universal_anisotropy_index": 3.2, "bulk_over_shear_modulus": 1.13, "young_moduli_along_x_y_z_GPa": [42.4, 42.4, 40.1], "linear_compressibilities_along_x_y_z_per_TPa": [19.1, 19.1, -6.29], "longitudinal_sound_speed_km_per_s": 4.2, "transverse_sound_speed_km_per_s": 2.68, "mean_sound_speed_km_per_s": 2.94, "debye_temperature_K": 366, "minimum_lattice_thermal_conductivity_W_per_m_K": 0.93}, "structure": {"cell": {"a": 5.155, "c": 7.149}, "sites": [["Sr", "1a", 0, 0, 0], ["Hf", "1b", 0, 0, 0.5], ["P", "2d", "1/3", "2/3", 0.2403], ["O", "2d", "1/3", "2/3", 0.0304], ["O", "6g", 0.1211, 0.3495, 0.3178]], "relaxed_in": "r²SCAN", "starting_structure": "a calculated one from the Alexandria database"}, "ground_state": {"method": "r²SCAN", "program": "dft", "energy_above_hull_meV_per_atom": 28, "magnetic_order": "none"}, "notes_on_the_results": {"notes": ["The crystal is so anisotropic that its polycrystal's moduli are only a rough guide.", "The remaining notes are on the crystal's structure and ground state.", "Another structure of this formula, one built by analogy with a form of SrTiP₂O₈, in space group C2/c, lies 24 meV per atom below the crystal."]}, "run_times": {"this_property": ["r²SCAN relaxation in a fixed cell for the elastic constants, 5 runs (12 atoms, 150 k-points): from 6 s (4 steps) to 33 s (5 steps) on 16 vCPUs, summing to 1.8 min."]}}